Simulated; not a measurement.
{"formula": "Ba2DyCu3O7", "space_group": "Pmmm", "property": "barrier to an atom's migration", "of": {"atom": "O", "mechanism": "vacancy", "path": "the easiest that leads in all three directions"}, "method": {"name": "r²SCAN in a supercell, on paths from nudged elastic bands in the learned potential PET-OMat", "program": "Our DFT code, with UPET 0.3.1 and ASE 3.30 for the paths", "known_error": ""}, "notes": ["The barrier is the least energy, above the lowest form of one isolated vacancy, at which the hops that were found join into one network in three directions. The energy to make the vacancy, its binding to other defects, and zero-point motion are left out.", "The supercell has 52 atoms and repeats every 7.6 Å, with the crystal's lattice held. The vacancy is neutral, since the crystal comes out as a metal. If the real one has a gap, its vacancy may be charged, and have another barrier.", "The potential's own figures come from structures that the learned potential PET-OMat relaxed and DFT didn't. The potential was trained on PBE.", "Within one search, any second potential only recalculates the energies, with no atom moved, and its figures aren't given here.", "An element's sites are numbered in the order in which the structure lists them.", "The search follows a limited number of forms and hops, and can miss a lower path.", "Fixed settings of the search for hops, unless a run says otherwise: BFGS relaxes the defect's forms to 0.015 eV/Å or for 150 steps, whichever comes first. Each hop is first relaxed halfway along, in up to 5 of the roomiest ways past the atoms in between. Only hops that may bear on a barrier, and a few more, get a band, by one of those ways. Another way gets one only if its middle lies below that band's top, so a lower way can be missed. A band starts with 5 to 9 images between its ends, and has springs of 1 eV/Å² and the improved tangent. FIRE moves it to 0.3 eV/Å or for 25 steps, and then, with its top image climbing and looser limits for the others, to 0.04 eV/Å or for 80 steps. A band that passes a resting place is split there. A top image that hasn't settled is then moved on its own, by BFGS. A hop is given up if its ends relax to other places, if over 0.12 eV/Å is left on its top image, or if an atom jumps over 2.2 Å between images. In a larger cell BFGS relaxes each form and saddle to 0.01 eV/Å or for 110 steps, with a saddle kept from moving along its unstable mode, or along its band if none is found. It counts as lost there if its fastest atom's distance to one of its 4 nearest neighbours changes by over 0.3 Å. Any band still running 120 minutes into the search is stopped, and so is any relaxation at 180 minutes.", "Fixed settings of the denser bands in PET-OMat: up to 12 hops that still have no saddle, and may decide the easiest path or the barrier that was asked for, get such bands from two starts, and keep the lower. Those have 7 to 35 images between their ends, whatever number the run has set, and springs of 5 eV/Å². FIRE moves them whole for up to 250 steps, and only then do their top images climb, by BFGS. They are given up 220 minutes into the search, and in this potential the search's other two limits on time are 180 minutes longer than usual.", "Fixed settings of DFT's correction of a hop: it takes up to 10 quasi-Newton steps, which start from the potential's force constants and move no atom over 0.2 Å. They end once the next is predicted to change the energy by under 0.02 eV, or 0.06 after the last that is allowed, and that change is added. A saddle whose first forces reach 0.15 eV/Å (rms) is also tested by a step off it, if any step is left.", "The remaining notes are on the crystal's structure and ground state.", "Dy is calculated as trivalent, with its 4f electrons held in the core, so their moment and levels are left out. Its PAW file is pslibrary's, regenerated with an added f projector that was set by agreement with VASP.", "Without a U, r²SCAN can turn an insulating oxide or halide with moments into a metal.", "r²SCAN can give a metal moments that are too large, or that the real one lacks, and can choose the wrong order."], "caution": "Some of these results are doubtful; see the notes after them.", "values": {"barrier_in_all_three_directions_eV": 2.07, "hops_calculated_in_DFT": [{"between": "O4 and O2", "length_Å": 3.19, "direction": "in the ac plane", "saddle_above_the_lowest_form_eV": 2.07}, {"between": "O4 and O3", "length_Å": 3.2, "direction": "in the bc plane", "saddle_above_the_lowest_form_eV": 2.26}], "energy_above_the_lowest_form_eV": {"O1": 0.0, "O4": 0.24}, "neighbours_of_the_moving_atom": {"at_the_limiting_saddle": "1 Cu at 1.79 Å and 2 Ba at 2.42 Å", "nearest_other_atom_there": "O at 2.75 Å", "nearest_Cu_there_had_they_not_moved": "1.70 Å", "nearest_Cu_when_it_is_on_its_lattice_site": "2 at 1.93 Å"}, "by_the_learned_potential_alone": {"barrier_in_all_three_directions_without_size_correction_eV": null, "energies_along_the_limiting_hop_without_size_correction_eV": [0.28, 0.53, 1.42, 1.96, 1.57, 0.97, 0.86], "limiting_hop_bows_by_Å": 0.3}}, "structure": {"cell": {"a": 3.818, "b": 3.866, "c": 11.631}, "sites": [["Ba", "2q", 0, 0, 0.3178], ["Dy", "1a", 0, 0, 0], ["Cu", "1h", 0.5, 0.5, 0.5], ["Cu", "2t", 0.5, 0.5, 0.1449], ["O", "1d", 0.5, 0, 0.5], ["O", "2r", 0, 0.5, 0.1218], ["O", "2s", 0.5, 0, 0.1221], ["O", "2t", 0.5, 0.5, 0.341]], "relaxed_in": "r²SCAN", "starting_structure": "a calculated one from the Materials Project"}, "ground_state": {"method": "r²SCAN", "program": "our DFT code", "energy_above_hull_meV_per_atom": 9, "magnetic_order_without_4f_moments": "antiferromagnetic"}, "notes_on_the_results": {"notes": ["As the potential relaxes it in this supercell, without DFT, the vacancy is lowest at O1. It is 0.28 eV higher at O4, 0.83 eV higher at O3 and 0.86 eV higher at O2.", "For the lowest vacancy and the other form, DFT's energy is that of a structure which the potential relaxed and DFT didn't, since DFT's forces on it were already small. The path also needs 2 other kinds of hop, with lower saddles, which this calculation left to the potential.", "The barrier isn't corrected for the strain between the defect and its periodic copies, which is often worth 0.1 eV. The potential's correction, from a cell of 312 atoms (16.4 Å), wasn't applied, since its energies shift there against each other by up to 0.29 eV, which is more than strain would explain, so the cell's size may matter more than usual. With the larger cell's energies, the potential's own barrier would go from 1.96 to 1.84 eV. No elastic band was run there, and its forms and saddles were only relaxed again, so one of them may have turned into another.", "The supercell's net moment is 0.3 μB with the vacancy at rest, and 0.7 at the saddle. Each was started from one pattern of spins, and other states of the spins or orbitals, which weren't searched, could shift the barrier.", "On the potential's vacancy and saddle, r²SCAN found forces of 0.12 eV/Å (rms). Relaxing the saddle in r²SCAN moved atoms by up to 0.07 Å. That took 1 step for the saddle.", "Of 17 candidate hops, the potential has a finished band for 10. The search dropped 1 of the 17 beforehand, for lying over about 5 eV halfway or for sliding to another resting place. With no correction for the cell's size, it has the limiting hop's top at 1.96 eV. The lowest hops that this calculation left to the potential are one from O1 to O4, of 2.68 Å in the bc plane, with its top at 0.72 eV; one from O1 to O1, of 3.82 Å along a, at 1.26 eV; one from O1 to O1, of 3.87 Å along b, at 1.27 eV. Those with no finished band include one from O3 to O3, of 3.87 Å along b, whose roughly relaxed middle lies at 2.24 eV.", "The easiest path, which crosses the crystal along b, takes 0.63 eV, by a calculation that rests partly on structures which only the potential relaxed.", "The potential's own barrier has no value, since the vacancy's forms shift against each other by 0.21 eV between supercells of 52 and 312 atoms. Taken as they stand, its energies give 1.96 eV in this supercell. PET-OMat takes no spins as input, and learned mostly from parallel ones."]}, "run_times": {"this_property": ["The learned potential PET-OMat, relaxations and nudged elastic bands for a vacancy's hops, then single points of the smaller cell in MACE-MPA-0 (51 atoms, at least 10 paths, minima and saddles relaxed again with 311 atoms): 12 min on 16 vCPUs (Intel Xeon).", "The learned potential PET-OMat, finite-difference Hessian to precondition DFT's steps, 4 runs (51 atoms): 26 to 46 s each on 4 vCPUs, summing to 2.4 min.", "Our DFT code, r²SCAN single point, 7 runs (51 atoms, 72 k-points, spin-polarised): 2.0 to 4.9 min each on 16 vCPUs, summing to 22 min.", "Together these used 9.1 vCPU-hours."]}}